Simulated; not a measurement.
{"formula": "CdZnSe2", "space_group": "P3m1", "property": "point defect", "of": {"defect": "interstitial Cd"}, "method": {"name": "r²SCAN+rVV10 supercell at one k-point, searched from several starting structures in PBEsol, corrected for its size, and set against HSE06's band edges", "program": "VASP 6.6.1, with our DFT code for the band edges and the permittivity, and pydefect 0.10.1 for the correction"}, "notes": ["Charges from +2 to 0 were calculated, in a supercell of 48 atoms whose images lie 10.7 Å apart. There, at one mean-value k-point, away from Γ, VASP relaxed seven defect structures with PBEsol, and then, with r²SCAN+rVV10, the best at each charge that the defect held. A relaxation stops, often at its first step in the second functional, once it is predicted to gain under 4 meV more in the first or 8 meV in the second, and that gain is counted. One that runs out of steps may have up to 50 meV left. The size correction (after Kumagai and Oba) uses a static permittivity of 9.5 to 9.7 by axis.", "Each charge's spin was chosen at a k-point that splits degenerate levels, and in PBEsol unless another came close there, so a higher one may be the true one. Only its likeliest places were calculated, so a lower one may have been missed. Only the nearest neighbours are listed, so longer bonds may be left out.", "The remaining notes are on the crystal's structure and ground state.", "The gap in r²SCAN+rVV10 is typically 20 to 30% too narrow, by our tests."], "caution": "Some of these results are doubtful; see the notes after them.", "structure": {"cell": {"a": 4.13, "c": 6.857}, "sites": [["Cd", "1a", 0, 0, 0], ["Zn", "1b", "1/3", "2/3", 0.492], ["Se", "1a", 0, 0, 0.3836], ["Se", "1b", "1/3", "2/3", 0.8476]], "relaxed_in": "r²SCAN+rVV10", "starting_structure": "a calculated one from the Open Quantum Materials Database"}, "values": {"host_band_gap_eV": 1.76, "stable_charges": [2, 0], "further_charges_may_be_stable": true, "transition_levels": [{"charges": "+2/0", "above_valence_band_eV": 1.55, "below_conduction_band_eV": 0.21}], "formation_energy_with_fermi_level_at_valence_band_top_eV": {"+2": -0.64, "+1": 0.91, "0": 2.46}, "formation_energy_with_fermi_level_in_mid_gap_eV": 1.12, "growth_for_these_energies": {"favours_the_defect": "most", "chemical_potentials_from_elements_at_0_K_eV": {"Cd": 0.0}, "in_equilibrium_with": ["the phases into which the crystal would decompose, in its place", "elemental Cd"]}, "opposite_growth": {"chemical_potentials_from_elements_at_0_K_eV": {"Cd": -1.45}, "in_equilibrium_with": ["the phases into which the crystal would decompose, in its place", "elemental Se", "solid CdSe from the Materials Project"], "adds_to_formation_energy_eV": 1.45}, "capture_of_a_carrier": {"charge_before": 0, "captures": "hole", "zero_phonon_line_eV": 1.55, "relaxation_energy_eV": 0.35, "mean_phonon_energy_meV": null, "huang_rhys_factor": null, "classical_barrier_to_nonradiative_capture_eV": null, "emission_peak_if_radiative_eV": 1.2, "emission_width_at_300_K_eV": 0.32}}, "ground_state": {"method": "r²SCAN+rVV10", "program": "our DFT code", "energy_above_hull_meV_per_atom": 29, "magnetic_order": "none"}, "notes_on_the_results": {"notes": ["Aligned by the mean electrostatic potential, HSE06's valence-band top lies 0.29 eV below r²SCAN+rVV10's, and its conduction-band bottom 0.26 eV above r²SCAN+rVV10's, whose gap is 1.21 eV with the supercell's settings. Unless it is said below, a deep level stays put while those edges move, so its depth changes by that edge's shift.", "The level (+2/0) takes more than one electron at once, but there the charge +1 lies 0.00 eV higher, so near that a negative U isn't shown.", "At a charge of +2, it has 6 Se at 2.72 to 3.05 Å and 3 Zn at 2.87 Å. At a charge of 0, it has 3 Cd at 2.84 Å, 4 Se at 2.89 to 3.45 Å and 3 Zn at 3.12 Å.", "These energies put the crystal 29 meV per atom above its competing phases of other formulas, which is within the functional's error, so it is taken as level with them, which narrows the chemical potentials' range or fixes them.", "At a charge of 0 the defect can capture a hole from the valence-band top, which frees 1.55 eV. The atoms then rearrange, by 33.6 amu^½ Å in mass-weighted distance, and give 0.35 eV to phonons, so the emission peaks at 1.20 eV. Of that relaxation, 0.08 eV is the correction for the cell's size, mostly for the ions' polarisation beyond it. The motion and its forces are only those within the cell. An atom moves by 1.5 Å or more, so that distance is too long if a like site lies nearer. By the forces that set off that motion, the phonons' mean energy is 19 meV, and so the Huang–Rhys factor is 18. That makes the band 0.19 eV wide at half its height in the cold, and 0.32 eV at 300 K. The two states' parabolas cross 1.0 eV up, which is the classical barrier to capture without light. Any error in HSE06's gap passes into these energies. This capture is at the level (+1/0), 1.55 eV above the valence-band top and 0.21 eV below the conduction-band bottom. That isn't among the levels above, since the state at a charge of +1 misses being stable by 0.00 eV where it comes nearest. In that state, with one unpaired electron and 34% of the atoms' spin on one Cd, it has 6 Se at 2.77 to 3.14 Å, 3 Zn at 2.79 Å and 2 Cd at 3.37 Å. One pair of parabolas doesn't describe so long a move, so the phonons' energy, the Huang–Rhys factor and the barrier can't be trusted. In our tests in GaN, this method's emission peaks were 0.15 to 0.9 eV too low.", "No run was made at a negative charge, since the search stops where PBEsol shows no level of the defect's own for more electrons, so such a state isn't ruled out.", "With the Fermi level less than 0.32 eV above the valence-band top its energy is below zero, so it would form until it had pushed the Fermi level back.", "The remaining notes are on the crystal's structure and ground state.", "Another structure of this formula, one built by analogy in space group I-42d, lies 25 meV per atom below the crystal."], "on_the_method": {"known_error": "This sort of defect wasn't checked systematically, but donors' levels deeper than 0.1 eV were 0.4 eV from measured ones on average, and anion vacancies' 0.6 eV; formation energies were 0.5 eV off for Schottky and Frenkel pairs, nearly all in halides, and a like calculation of neutral oxygen vacancies was 0.8 eV off."}}, "run_times": {"this_property": ["Our DFT code, r²SCAN single point, 2 runs (4 atoms): 5 s (144 k-points) and 8 s (450 k-points) on 4 vCPUs (AMD EPYC).", "Our DFT code, r²SCAN single point with band energies, 2 runs (4 atoms, 144 k-points): 7 s (bands at 4 k-points) and 10 s (bands at 82 k-points) on 4 vCPUs (AMD EPYC).", "Our DFT code, HSE06 single point (4 atoms, 196 k-points): 22 s on 16 vCPUs (Intel Xeon).", "Our DFT code, r²SCAN single point with band energies (4 atoms, 240 k-points, bands at 4 k-points): 9 s on 4 vCPUs (Intel Xeon).", "Our DFT code, r²SCAN DFPT Γ-point phonons, permittivity and Born charges with their ground state (4 atoms, 288 k-points, 648-point k-mesh for the density and further k-points of its own for the field's response): 41 s on 16 vCPUs (Intel Xeon).", "pydefect, finite-size charge corrections, 9 runs: 2 to 3 s each on 4 vCPUs (Intel Xeon), summing to 19 s.", "Its runs, timed or not, include those on the perfect crystal, and any on an element, but not those behind its hull of competing phases."]}}